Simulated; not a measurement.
{"formula": "Y4Ga3Sn", "space_group": "Pmm2", "property": "Mössbauer parameters", "of": {"nucleus": "119Sn"}, "method": {"name": "r²SCAN", "program": "dft", "known_error": "In our tests its isomer shifts missed 27 measured ones by 0.12 mm/s on average, and its splittings were typically a quarter off, and too large for tin(II)."}, "notes": ["The parameters are for atoms at rest. Velocities are for the γ ray of 23.87 keV. The splitting has the sign of eQVzz, for the excited level's tabulated quadrupole moment Q of −132 mb (Stone, IAEA, INDC(NDS)-0833, 2021).", "The hyperfine field rests on the calculated magnetic order, leaves out its orbital and dipolar parts, and isn't given as a value. At Sb in Pd₂MnSb it was 15% too large (Phys. Rev. C 13, OSTI 7362589).", "The isomer shift is against CaSnO₃ or SnO₂, from the density at the nucleus by a straight line that is fitted to the measured shifts of 27 sites. How well it ranks similar crystals hasn't been tested.", "Spin–orbit coupling is left out, which can move the gradients at and beside Sn. In our tests it moved some heavy elements' by next to nothing, and Bi's in Bi₂Se₃ by over half.", "The gradients are those of the magnetic state, whose order, uneven filling of the orbitals or slight distortion can give a site a gradient or an asymmetry that the structure's symmetry forbids."], "caution": "The crystal's structure or ground state is in some doubt; see the notes after the results.", "structure": {"cell": {"a": 4.114, "b": 4.394, "c": 10.985}, "sites": [["Y", "1a", 0, 0, 0], ["Y", "1b", 0, 0.5, 0.4908], ["Y", "1c", 0.5, 0, 0.7091], ["Y", "1d", 0.5, 0.5, 0.2228], ["Ga", "1a", 0, 0, 0.281], ["Ga", "1b", 0, 0.5, 0.767], ["Ga", "1c", 0.5, 0, 0.4288], ["Sn", "1d", 0.5, 0.5, 0.9313]], "relaxed_in": "r²SCAN", "starting_structure": "a calculated one from the Alexandria database"}, "values": {"sites": {"Sn": {"isomer_shift_mm_per_s": 1.78, "quadrupole_splitting_mm_per_s": 0.83, "Vzz_1e21_V_per_m2": -10.0, "asymmetry": 0.18, "Vzz_axis": "along b", "contact_hyperfine_field_T": null}}}, "ground_state": {"method": "r²SCAN", "program": "dft", "energy_above_hull_meV_per_atom": 10, "magnetic_order": "ferromagnetic", "kind_of_order_is_decided_in_this_method": false}, "notes_on_the_results": {"notes": ["At Sn the calculation gives a contact hyperfine field of −2.5 T, counted as positive along the crystal's net spin moment.", "By Löwdin's projections, Sn's valence shell holds 1.25 s and 3.10 p electrons, of which the p orbital along the axis of Vzz holds 1.14 electrons, and the two across it 0.98 each on average. These counts move charge from anions to cations, so they compare only between sites with like neighbours, and to about 0.03 electron. In our tests an imbalance of under 0.2 electron followed the gradient poorly. In a few test crystals an s electron was worth about +3.6 mm/s of shift, and a p electron −0.4.", "The remaining notes are on the crystal's structure and ground state.", "The magnetic order is undecided, since the lowest states are too close to rank with confidence. DFT often gives a metal weak moments that the real one lacks, so this one's may not be real."]}, "run_times": {"this_property": ["r²SCAN single point with electric field gradients, 2 runs (8 atoms, spin-polarised): 67 s (880 k-points) and 3.0 min (1,920 k-points) on 16 vCPUs (AMD EPYC).", "r²SCAN single point (8 atoms, 432 k-points, spin-polarised): 57 s on 16 vCPUs (AMD EPYC).", "Together these used 81 vCPU-minutes."]}}